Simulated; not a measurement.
{"formula": "C5H3N3O2", "space_group": "P2_1/c", "property": "electric field gradients and quadrupole couplings", "method": {"name": "r²SCAN+rVV10", "program": "dft", "known_error": "In our tests on 74 crystals, 83 quadrupole couplings of various elements lay typically 10% from the measured ones, and within 25% four times in five, though small ones can be far off."}, "notes": ["The gradients are for atoms at rest. Vzz is the tensor's principal value of largest size. A coupling is the size of eQVzz/h, for the isotope's tabulated quadrupole moment Q (Stone, IAEA, INDC(NDS)-0833, 2021). A site's number counts its element's sites in the structure's order.", "Our tests had no ²H, and no ¹⁴N in a molecule. Where water or a CH₃, NH₃ or NH₄ group turns, a measured coupling is an average, and can be far smaller.", "The remaining notes are on the crystal's structure and ground state.", "In a crystal of molecules, the gap in r²SCAN+rVV10 was typically 35 to 45% narrower than by G₀W₀ in our tests."], "caution": "Some of these results are doubtful; see the notes after them.", "values": {"sites": {"C1": {"Vzz_1e21_V_per_m2": -3.43, "asymmetry": 0.04}, "C2": {"Vzz_1e21_V_per_m2": 1.33, "asymmetry": 0.05}, "C3": {"Vzz_1e21_V_per_m2": 4.02, "asymmetry": 0.91}, "C4": {"Vzz_1e21_V_per_m2": 3.06, "asymmetry": 0.74}, "C5": {"Vzz_1e21_V_per_m2": 2.3, "asymmetry": 0.71}, "H1": {"Vzz_1e21_V_per_m2": 2.65, "asymmetry": 0.06, "isotope": "2H", "quadrupole_coupling_size_MHz": 0.183, "highest_NQR_line_MHz": 0.14}, "H2": {"Vzz_1e21_V_per_m2": 2.9, "asymmetry": 0.17, "isotope": "2H", "quadrupole_coupling_size_MHz": 0.2, "highest_NQR_line_MHz": 0.159}, "H3": {"Vzz_1e21_V_per_m2": 2.74, "asymmetry": 0.19, "isotope": "2H", "quadrupole_coupling_size_MHz": 0.189, "highest_NQR_line_MHz": 0.151}, "O1": {"Vzz_1e21_V_per_m2": -14.5, "asymmetry": 0.38, "isotope": "17O", "quadrupole_coupling_size_MHz": 8.96, "highest_NQR_line_MHz": 2.62}, "O2": {"Vzz_1e21_V_per_m2": -13.5, "asymmetry": 0.5, "isotope": "17O", "quadrupole_coupling_size_MHz": 8.37, "highest_NQR_line_MHz": 2.41}, "N1": {"Vzz_1e21_V_per_m2": -7.62, "asymmetry": 0.28, "Vzz_axis": "towards a neighbouring C", "isotope": "14N", "quadrupole_coupling_size_MHz": 3.77, "highest_NQR_line_MHz": 3.09}, "N2": {"Vzz_1e21_V_per_m2": -5.12, "asymmetry": 0.6, "Vzz_axis": "at 87° to the line to its nearest atom, an H", "isotope": "14N", "quadrupole_coupling_size_MHz": 2.53, "highest_NQR_line_MHz": 2.28}, "N3": {"Vzz_1e21_V_per_m2": -5.81, "asymmetry": 0.55, "Vzz_axis": "at 88° to the line to its nearest atom, an H", "isotope": "14N", "quadrupole_coupling_size_MHz": 2.87, "highest_NQR_line_MHz": 2.55}}}, "structure": {"cell": {"a": 8.902, "b": 6.569, "c": 11.853, "beta": 131.56}, "sites": [["C", "4e", 0.1406, 0.0404, 0.2449], ["C", "4e", 0.2104, 0.5328, 0.6749], ["C", "4e", 0.2101, 0.7358, 0.6485], ["C", "4e", 0.2791, 0.1136, 0.126], ["C", "4e", 0.3557, 0.6744, 0.5395], ["H", "4e", 0.1554, 0.6497, 0.1793], ["H", "4e", 0.2774, 0.5446, 0.0663], ["H", "4e", 0.4082, 0.1239, 0.031], ["O", "4e", 0.2803, 0.2011, 0.6413], ["O", "4e", 0.4275, 0.741, 0.488], ["N", "4e", 0.081, 0.1059, 0.2994], ["N", "4e", 0.2757, 0.6984, 0.0806], ["N", "4e", 0.3473, 0.0288, 0.0608]], "relaxed_in": "r²SCAN+rVV10", "starting_structure": "a measured one from the Crystallography Open Database"}, "ground_state": {"method": "r²SCAN+rVV10", "program": "dft", "energy_above_hull_meV_per_atom": 173, "magnetic_order": "none"}, "notes_on_the_results": {"notes": ["By Löwdin's projections, N1's p orbital along the axis of Vzz holds 1.49 electrons, and the two across it 1.12 each on average; N2's p orbital along the axis of Vzz holds 1.51 electrons, and the two across it 1.25 each on average; N3's p orbital along the axis of Vzz holds 1.54 electrons, and the two across it 1.26 each on average. These counts move charge from anions to cations, so they compare only between sites with like neighbours, and to about 0.03 electron. In our tests such counts followed large changes of a gradient, but not always those of about 10%.", "Where the asymmetry is near 1, Vzz's sign and axis say little."]}, "run_times": {"this_property": ["r²SCAN+rVV10 single point with electric field gradients (52 atoms, 90 k-points): 22 s on 16 vCPUs (AMD EPYC).", "r²SCAN+rVV10 single point (52 atoms, 90 k-points): 23 s on 16 vCPUs (AMD EPYC).", "Together these used 12 vCPU-minutes."]}}